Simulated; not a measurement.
{"formula": "LiBaAuSe2", "space_group": "Cmme", "property": "refractive index and optical absorption", "method": {"name": "r²SCAN+rVV10 by independent particles, moved to HSE06's gap, without excitons, local fields, phonons or spin–orbit coupling", "program": "dft", "known_error": "In our tests on 54 crystals with direct gaps over 1.2 eV, it missed the refractive index measured below the gap by 3% on average, while Abbe numbers were about a quarter too high, and absorption near the edge was often only half the measured."}, "notes": ["If p, d or f levels of Au form a band edge, spin–orbit coupling mixes them, which can shrink the spread between polarisations.", "The onsets share the error of HSE06's gap. In our tests on 150 semiconductors to which it gave 1 to 4 eV, HSE06 missed the measured gap by 0.3 eV on average, and was up to about 1 eV too narrow in ionic ones.", "Coordinates of k are in the reciprocal axes of the conventional cell.", "The remaining notes are on the crystal's structure and ground state.", "The gap in r²SCAN+rVV10 is typically 20 to 30% too narrow, by our tests.", "With spin–orbit coupling a gap in r²SCAN+rVV10 is usually too narrow, so it needn't be nearer the real one than the gap without."], "caution": "Some of these results are doubtful; see the notes after them.", "structure": {"cell": {"a": 6.058, "b": 14.139, "c": 5.786}, "sites": [["Li", "4a", 0.25, 0, 0], ["Ba", "4g", 0, 0.25, 0.2697], ["Au", "4d", 0, 0, 0.5], ["Se", "8m", 0, 0.1279, 0.7803]], "relaxed_in": "r²SCAN+rVV10", "starting_structure": "a calculated one from the Alexandria database"}, "values": {"refractive_index_at_long_wavelengths": 2.6, "electronic_permittivity": 6.76, "refractive_index_at_589_nm": 2.9, "refractive_index_at_589_nm_by_polarisation": {"along a": 2.91, "along b": 2.99, "along c": 2.8}, "birefringence_at_long_wavelengths": 0.124, "birefringence_at_589_nm": 0.189, "abbe_number": null, "onset_of_direct_absorption_at_1_per_μm_eV": 1.97, "onset_above_band_gap_eV": 0.26, "onset_of_direct_absorption_at_10_per_μm_eV": 3.05, "direct_absorption_at_589_nm_per_μm": 1.9, "efficiency_of_an_ideal_solar_cell_0.5_μm_thick_by_direct_absorption_percent": 18.9}, "ground_state": {"method": "r²SCAN+rVV10", "program": "dft", "energy_above_hull_meV_per_atom": 37, "magnetic_order": "none"}, "notes_on_the_results": {"notes": ["Every transition is moved up by 0.51 eV, which makes the least direct gap 1.93 eV, as in HSE06. The band gap in HSE06 is 1.71 eV, and without phonons nothing is absorbed between the two.", "The transition across r²SCAN+rVV10's least direct gap, at the zone-boundary point k = (0, 1, 0), is allowed: its Kane energy 2|p|²/m is 1.77 eV, as a mean over polarisations (5.3 along a, 0.00 along b and 0.00 along c).", "Some polarisation reaches 1 per μm at 1.93 eV, and at 2.34 eV all of them do, a spread of 0.41 eV. By axis, it is first reached at 1.93 eV along a, 2.24 eV along b and 2.34 eV along c.", "Up to 9 eV, the mean ε₂, smoothed by 0.1 eV, has peaks of 10 at 4.3 eV and 9.5 at 6.0 eV.", "Light of 589 nm lies above the direct gap, so the index there is the real part of a complex one, which we haven't tested and which can change fast with the wavelength. The mean index rises by 0.1762 from 656 to 486 nm, for an Abbe number of 10.8, which doesn't count, since the crystal absorbs at or near those wavelengths.", "Sunlight (AM1.5G) offers 22.1 mA/cm² above the band gap of 1.71 eV, of which a film 500 nm thick on a mirror, with no reflection at its front, absorbs 14.6 by direct transitions. With only the radiative loss of a perfect absorber with that gap, a film's efficiency would be 18.9%.", "Spin–orbit coupling, which is left out, narrows the least direct gap by 0.13 eV, and may move the onsets by as much."]}, "run_times": {"this_property": ["HSE06 single point with band energies (10 atoms, 75 k-points, bands at 3 k-points): 32 s on 16 vCPUs (Intel Xeon).", "r²SCAN+rVV10 single point with independent-particle optics (10 atoms, 64 k-points, 32-point k-mesh for the optics, 120 bands, k·p interpolation between the k-points): 74 s on 4 vCPUs (Intel Xeon).", "r²SCAN+rVV10 single point with independent-particle optics (10 atoms, 64 k-points, 1 k-point for the optics, 26 empty bands): 35 s on 4 vCPUs (Intel Xeon).", "Together these used 16 vCPU-minutes."]}}